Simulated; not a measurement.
{"property": "capture of carriers at a defect's level", "host": "wurtzite AlN", "formula": "AlN", "space_group": "P6_3mc", "defect": "K on a site of Al", "symbol": "K_Al", "level": "(+1/0)", "series": ["Capture at the levels of K_Al in wurtzite AlN", "Capture at the (+1/0) level of K_Al in wurtzite AlN, alone and with a neighbouring defect", "Capture at the (+1/0) level of defects on a site of Al in wurtzite AlN", "Capture at the (+1/0) level of K on a cation's site, in several hosts"], "method": "Every value is calculated by DFT, and not measured, in our plane-wave PAW DFT code. Each is under its method's name: the screened hybrid HSE06; DD-r²SCAN, which is r²SCAN with a share of 1/ε∞ = 0.236 of unscreened exact exchange; the middle-range hybrid HISS; or plain r²SCAN, whose gap is too narrow. The cell has 160 sites, on r²SCAN's lattice, with one mean-value k-point and smooth cutoffs centred on 480 eV (HSE06 and HISS) and 510 eV (DD-r²SCAN and r²SCAN). Each charge's start came from a search of many sites, shapes and spins in r²SCAN and HSE06. HSE06 relaxed those starts. To find two states that a downhill path joins, one charge's structure is then given the other charge and relaxed. Each method relaxed both states at those spins, and followed each along the line through the minima, with closed shells kept unpolarised. Lower electronic states were searched for at both minima's structures, and not at the other points. The points take a looser SCF tolerance than the default, which moved a test's energy by under 0.2 meV. Where the carrier leaves its orbital on the defect, the difference of the two curves is extended as a straight line. Levels have Kumagai and Oba's correction (Phys. Rev. B 89, 195205), and count from that method's own band edges. The ions beyond the cell are added, as a second vibration that a point charge displaces, to the relaxation energies, Huang–Rhys factors, light, barriers and cross-sections. Cross-sections follow Alkauskas, Yan and Van de Walle (Phys. Rev. B 90, 075202), on each method's anharmonic curves. All take HSE06's electron–phonon coupling with the bands within 26 meV of the edge, uncorrected for the cell's charge, and a point charge's Sommerfeld factor at HSE06's harmonic mean mass. That analysis is by our own code. There is no spin–orbit coupling, dispersion term, vibrational entropy or narrowing of the gap by vibrations.", "lab_check": {"result": "This kind missed most of the marks that were set before it was compared with measurements. Only its levels passed. The figures are HSE06's, mostly for Si, Ge and GaN, and no gate oxide or silicon nitride was checked.", "levels": "Passed in HSE06 and DD-r²SCAN, and missed in the other two. 55 of 57 were found, and missed by 0.13 eV on average (10% of the gap), and by up to 0.67. DD-r²SCAN's missed by 0.13, HISS's by 0.18 and r²SCAN's by 0.28. Differences within a host missed by 0.14 eV, which is 90% of their mean size, though those over 0.2 eV had the right sign in 93% of pairs. The only three in oxides (Ga₂O₃ and ZnO) were all about 0.4 eV too shallow (34 to 71% of their depth). HSE06's gaps of GaN and AlN are 8% too narrow, and the other hybrids' 5 to 16% too wide. Oxides' gaps may be further off.", "relaxation_energies": "Missed. 20 were too large by 0.17 eV on average (53% of the measured mean), as an offset and not a factor, and the other hybrids' were larger still. In GaN about 0.07 eV of that comes from how the measured ones are defined. Changes within a host were good to 28%, and those over 0.1 eV had the right sign in 96% of pairs. Ten phonon energies were 37% too low, largely as they leave out the ions beyond the cell.", "light": "Missed. All 16 energies were too low, by 0.45 eV on average (17%; DD-r²SCAN's missed by 12% and HISS's by 11%) and by up to 1.3 in ZnO, though changes over 0.2 eV within a host all had the right sign. Ten widths in GaN were within 11% on average, but their order was unreliable.", "cross_sections": "Missed badly. 30 of 44 got a value. The 16 that release under three times their relaxation energy were off by a median factor of 10, and by up to 10⁵. The other 14 were off by a median factor of about 6,000, and by up to 10¹⁰ or more, nearly all too low, as were all 7 at attractive centres.", "barriers": "Missed. The cross-sections' own had a value for only 11, which missed by 0.02 eV on average, or as much as their size. Of the 16 classical barriers on the curves, 8 were under 0.1 eV, and the rest were 0.12 to 2.3 eV. So a high barrier or a small cross-section here doesn't show that the real capture is slow."}, "known_error": "A random sample, of 69 levels of 25 defects, was repeated in HSE06 in a cell about twice as large, at one k-point. In gaps over 2 eV the levels moved by 0.3% of the gap on average, the relaxation energies by 1.5% of their mean and the barriers by 5% of theirs. In narrower gaps those were 1.3%, 7% and 27%, the last mostly in a few cases. Cross-sections typically moved under twofold, but at worst by over 10⁵ (in Ge). By the later, fuller set of those repeats, about one in nine distances between the minima, and one in seven Huang–Rhys factors, moved by 10% or more. Searching 26 crossings in all coordinates changed their barriers by about 20% of their mean, and lowered 5 by over 0.1 eV. In a small cell, VASP's HSE06 repeated 172 sums of the two relaxation energies to 0.3% of their mean in the wider gaps, and to 0.5% in the narrower. In one more it ended in another electronic state, and was 55% higher. A barrier that rests on an extended curve is rough. Searching 47 defects again, with three times the random moves, found a state that was over 0.1 eV lower at 5 of their 154 stable charges (3%), all in oxides.", "definitions": "Q is the mass-weighted distance along the straight line from the higher charge's minimum (x = 0) to the lower's (x = 1). A charge's relaxation energy is its energy at the other's structure above its own minimum. Its phonon energy is from the cell's curvature along Q about that minimum, and its Huang–Rhys factor counts the phonons in its relaxation. A barrier on the curves is the least classical energy at which the two states meet, with the carrier at its band's edge. Tunnelling or a crossing off the line can make a real activation energy far lower, and a repulsive centre's field adds to it. Marcus's is (released − λ)²/4λ, for the mean relaxation energy λ, where the two are within twofold. A capture is inverted if it releases more than the final charge's relaxation energy. Light's energies are vertical ones, between the level and that band's edge. They're given where they lie in the gap and both charges keep the carrier on the defect, and don't show that it glows. A width is at half height, for a Gaussian. It takes one vibration along the line for all those in the cell, and so is narrower than they would give wherever soft and stiff ones both take part. A cross-section is for direct capture by many phonons alone, into one final structure, and is the coefficient over √(3kT/m), with the density-of-states mass. It leaves out capture through excited or hydrogen-like states, other vibrations, Auger capture and light, so a real one can be far larger. The carrier is taken to be in its band, though many oxides trap holes by themselves. A host's atom between the sites, with an empty site beside it, has sometimes just swung aside by about 1 Å, with its bonds whole. A small v is a vacancy.", "notes_with_values_in_HSE06_unless_they_name_another_method": ["Some of these results are doubtful; see the notes after them."], "band_gap_eV": {"HSE06": 5.59, "DD-r²SCAN": 6.65, "HISS": 6.62, "r²SCAN": 4.91}, "level_above_valence_band_eV": {"HSE06": 1.16, "DD-r²SCAN": 1.73, "HISS": 1.66, "r²SCAN": 0.66}, "distance_between_the_minima_u½Å": {"HSE06": 1.9, "DD-r²SCAN": 1.92, "HISS": 1.88, "r²SCAN": 1.73}, "longest_move_of_an_atom_Å": {"HSE06": 0.2, "DD-r²SCAN": 0.2, "HISS": 0.19, "r²SCAN": 0.18}, "part_of_each_relaxation_energy_from_ions_beyond_the_cell_eV": 0.2, "states": [{"charge": 1, "net_spin_μB": 1, "structure_in_HSE06": "One K lies on a 4-fold site of Al, with 5 N at 2.32 to 2.91 Å."}, {"charge": 0, "net_spin_μB": 0, "structure_in_HSE06": "One K lies on a 4-fold site of Al, with 5 N at 2.30 to 3.00 Å."}], "electron_capture": {"reaction": "K_Al(+1) + e⁻ → K_Al(0)", "centre": "attractive", "energy_released_eV": {"HSE06": 4.44, "DD-r²SCAN": 4.92, "HISS": 4.96, "r²SCAN": 4.25}}, "hole_capture": {"reaction": "K_Al(0) + h⁺ → K_Al(+1)", "centre": "neutral", "energy_released_eV": {"HSE06": 1.16, "DD-r²SCAN": 1.73, "HISS": 1.66, "r²SCAN": 0.66}}, "agreement_between_methods": {"the_level_lies": {"in the gap's lower half": "HSE06, DD-r²SCAN, HISS and r²SCAN"}}, "atoms_in_HSE06": {"bonds_and_near_distances_that_change_most_Å_from_+1_to_0": ["Al1–N1 1.915 → 1.813", "N5–K1 2.908 → 3.001", "N1–Al3 1.888 → 1.805", "Al2–N1 1.885 → 1.803", "N1–K1 2.324 → 2.367", "N6–Al2 1.880 → 1.920"], "columns": "atom | place at x = 0, in Å from the defect's middle | move to x = 1, in Å | moments at x = 0 and 1, in μB | Bader charges likewise", "nearest_atoms": ["K1 | 0.00 0.00 0.00 | -0.16 -0.09 0.08 | 0.06 0.00 | 0.75 0.73", "N1 | 1.93 1.12 -0.64 | -0.12 -0.07 0.06 | -0.69 0.00 | -1.75 -2.39", "N2 | -1.94 1.12 -0.64 | -0.02 0.02 -0.01 | 0.69 -0.69 | -1.75 -1.76", "N3 | 0.00 -2.24 -0.64 | 0.01 -0.04 -0.01 | 0.69 0.69 | -1.75 -1.76", "N4 | -0.01 0.01 2.40 | 0.00 0.00 0.08 | 0.01 0.00 | -2.40 -2.41", "N5 | 0.00 0.00 -2.91 | -0.01 -0.01 -0.01 | 0.01 0.00 | -2.46 -2.47", "Al1 | 1.61 0.94 -2.51 | -0.01 0.00 0.14 | -0.03 0.00 | 2.48 2.48", "Al2 | 3.21 -0.02 0.14 | -0.08 0.06 -0.04 | -0.02 0.00 | 2.48 2.48", "Al3 | 1.59 2.81 0.14 | 0.01 -0.10 -0.04 | -0.02 0.00 | 2.48 2.48", "N6 | 3.09 -1.78 -0.49 | 0.01 0.00 0.00 | 0.00 0.00 | -2.48 -2.48"]}, "host_crystal": {"primitive_cell_Å": ["3.1071 0.0000 0.0000", "-1.5536 2.6908 0.0000", "0.0000 0.0000 4.9789"], "supercell_matrix": [[-4, 0, 0], [1, -2, 2], [2, 5, 0]], "nearest_image_Å": 12.4, "means_over_directions_in_r²SCAN": {"optical_permittivity": 4.24, "static_permittivity": 8.23, "mean_longitudinal_optical_phonon_meV": 113}, "masses_of_one_band_and_valley_in_HSE06": {"electron": {"density_of_states": 0.3, "harmonic_mean": 0.3}, "hole": {"density_of_states": 1.6, "harmonic_mean": 0.64}}}, "notes_on_the_results": {"notes_with_values_in_HSE06_unless_they_name_another_method": ["In the search for starts K_Al(+1) had another spin within 0.1 eV, so its spin is undecided.", "K_Al(+1) has opposed moments, and may be a broken-symmetry stand-in for its true spin state.", "In the search for starts K_Al(0) had another spin within 0.1 eV, so its spin is undecided.", "In r²SCAN the search's lowest K_Al(0) had a net spin of 2 μB, but that method's values here are at HSE06's spin.", "K_Al(0) has opposed moments, and may be a broken-symmetry stand-in for its true spin state.", "In HSE06, DD-r²SCAN, HISS and r²SCAN the carrier couldn't be followed, since in HSE06 another atom's moment also reverses between the two states, so there are no curves."]}, "run_times": ["HSE06 relaxation and search for lower electronic states in our DFT code, 3 runs (160 atoms): 19 to 26 s each on one H100.", "HSE06 in our DFT code: both charges' relaxations, the points of both curves, and the searches for lower electronic states (160 atoms): 149 s on one H100.", "HSE06 relaxation of the perfect supercell, and band edges in the primitive cell, in our DFT code (160 atoms): 16 s on one H200.", "DD-r²SCAN in our DFT code: both charges' relaxations, the points of both curves, and the searches for lower electronic states (160 atoms): 196 s on one H100.", "DD-r²SCAN relaxation of the perfect supercell, and band edges in the primitive cell, in our DFT code (160 atoms): 17 s on one H200.", "HISS in our DFT code: both charges' relaxations, the points of both curves, and the searches for lower electronic states (160 atoms): 215 s on one H100.", "HISS relaxation of the perfect supercell, and band edges in the primitive cell, in our DFT code (160 atoms): 34 s on one H200.", "r²SCAN in our DFT code: both charges' relaxations, the points of both curves, and the searches for lower electronic states (160 atoms): 1,085 s on 32 vCPUs (Intel Xeon).", "r²SCAN relaxation of the perfect supercell, and band edges in the primitive cell, in our DFT code (160 atoms): 12 s on one H200."]}